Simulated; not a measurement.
{"formula": "Ba2PtSn6", "space_group": "P-3m1", "property": "Mössbauer parameters", "of": {"nucleus": "119Sn"}, "method": {"name": "r²SCAN", "program": "dft", "known_error": "In our tests its isomer shifts missed 27 measured ones by 0.12 mm/s on average, and its splittings were typically a quarter off, and too large for tin(II)."}, "notes": ["The parameters are for atoms at rest. Velocities are for the γ ray of 23.87 keV. The splitting has the sign of eQVzz, for the excited level's tabulated quadrupole moment Q of −132 mb (Stone, IAEA, INDC(NDS)-0833, 2021).", "The isomer shift is against CaSnO₃ or SnO₂, from the density at the nucleus by a straight line that is fitted to the measured shifts of 27 sites. How well it ranks similar crystals hasn't been tested.", "Spin–orbit coupling is left out, which can move the gradients at and beside Pt and Sn. In our tests it moved some heavy elements' by next to nothing, and Bi's in Bi₂Se₃ by over half.", "The remaining notes are on the crystal's structure and ground state.", "r²SCAN puts grey tin, the reference for Sn, about 0.1 eV per atom too far below white tin, the metal (against the real difference in Mehl et al., arXiv:2010.07168). So a metal's formation energy can be about 0.1 eV too high for each Sn atom, as our fit to measured intermetallics also finds, with a wide scatter. That changes its energy above the hull only where elemental Sn is a competing phase."], "values": {"sites": {"Sn": {"isomer_shift_mm_per_s": 2.33, "quadrupole_splitting_mm_per_s": 0.83, "Vzz_1e21_V_per_m2": -9.91, "asymmetry": 0.17, "Vzz_axis": "at 39° to its shortest bond (to Pt)"}}}, "structure": {"cell": {"a": 7.091, "c": 6.046}, "sites": [["Ba", "2d", "1/3", "2/3", 0.1734], ["Pt", "1a", 0, 0, 0], ["Sn", "6i", 0.162, 0.838, 0.6879]], "relaxed_in": "r²SCAN", "starting_structure": "a calculated one from the Alexandria database"}, "ground_state": {"method": "r²SCAN", "program": "dft", "energy_above_hull_meV_per_atom": 62, "magnetic_order": "none"}, "notes_on_the_results": {"notes": ["By Löwdin's projections, Sn's valence shell holds 1.49 s and 2.56 p electrons, of which the p orbital along the axis of Vzz holds 0.92 electrons, and the two across it 0.82 each on average. These counts move charge from anions to cations, so they compare only between sites with like neighbours, and to about 0.03 electron. In our tests an imbalance of under 0.2 electron followed the gradient poorly. In a few test crystals an s electron was worth about +3.6 mm/s of shift, and a p electron −0.4."]}, "run_times": {"this_property": ["r²SCAN single point with electric field gradients, 2 runs (9 atoms): 8 s (900 k-points) and 16 s (1,944 k-points) on 16 vCPUs (AMD EPYC).", "r²SCAN single point (9 atoms, 384 k-points): 22 s on 4 vCPUs (AMD EPYC).", "Together these used 7.9 vCPU-minutes."]}}